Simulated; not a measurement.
{"formula": "CuBS2", "space_group": "P2_1", "property": "spin–orbit splittings at the band edges", "method": {"name": "r²SCAN with spin–orbit coupling", "program": "dft", "known_error": "In our tests on 11 semiconductors with no atom heavier than tellurium, r²SCAN's split-off energies were typically 5% under the measured ones (in Carrier and Wei, arXiv:cond-mat/0403409), while its gaps are usually too narrow, and its spin splittings have had only one test against measurement (Sakano et al., arXiv:1205.3005)."}, "notes": ["The bands, and so the gap, were made self-consistent with spin–orbit coupling, with no atom moved.", "Coordinates of k are in the reciprocal axes of the conventional cell.", "The remaining notes are on the crystal's structure and ground state.", "r²SCAN puts Cu's and Ag's filled d levels too high, so such a compound's gap is typically 0.6 to 1.1 eV too narrow, and can close."], "caution": "The crystal's structure or ground state is in some doubt; see the notes after the results.", "values": {"r²SCAN_gap_without_the_coupling_eV": 1.2, "r²SCAN_gap_with_the_coupling_eV": 1.18, "valence_top_at": "near k = (0.04, 0.31, 0.1)", "conduction_bottom_at": "near k = (0.02, 0.27, 0.13)", "valence_spin_splitting_meV": 25, "conduction_spin_splitting_meV": 7}, "measured": ["Measured on CuBS2 (I-42d): band gap 3.61 eV (powder, UV-Vis diffuse reflectance).", "Measured on CuBS2 (I-42d): optical gap 3.61 eV (at an unstated temperature, by diffuse reflectance, on a powder)."], "structure": {"cell": {"a": 3.927, "b": 4.74, "c": 6.786, "beta": 91.99}, "sites": [["Cu", "2a", 0.2232, 0, 0.1465], ["B", "2a", 0.0788, 0.1446, 0.63], ["S", "2a", 0.1968, 0.3287, 0.3977], ["S", "2a", 0.2686, 0.2554, 0.8613]], "relaxed_in": "r²SCAN", "starting_structure": "a calculated one from the Alexandria database"}, "ground_state": {"method": "r²SCAN", "program": "dft", "energy_above_hull_meV_per_atom": 68, "magnetic_order": "none"}, "notes_on_the_results": {"notes": ["Without the coupling, neither edge is a threefold level that lies clear of the other bands, so no split-off energy is given.", "Spins at the valence edge: the band's two branches lie 25 meV apart. The edge is a valley away from the k-points at which time reversal makes them meet, so it has no linear coefficient. Of such points the band comes nearest to the edge at the zone-boundary point k = (0, 0, 0.5), 60 meV lower, near which its branches part by 2αk, with α of 0.46 eV Å along [1 0 0] and next to nothing across it.", "Spins at the conduction edge: the band's two branches lie 7.3 meV apart. The edge is a valley away from the k-points at which time reversal makes them meet, so it has no linear coefficient.", "The remaining notes are on the crystal's structure and ground state.", "The crystal lies 68 meV per atom above another structure of this formula, one from the Materials Project in space group I-42d."]}, "run_times": {"this_property": ["r²SCAN+SOC single point with band energies (8 atoms, 72 k-points, with a search for the band edges over many further k-points): 15 s on 16 vCPUs (AMD EPYC)."]}}